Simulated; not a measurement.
{"formula": "Ag2InGaS4", "space_group": "I-4", "property": "point defect", "of": {"defect": "F on S's site"}, "method": {"name": "r²SCAN supercell at one k-point, searched from several starting structures in PBEsol, corrected for its size, and set against HSE06's band edges", "program": "VASP 6.6.1, with our DFT code for the band edges and the permittivity, and pydefect 0.10.1 for the correction", "known_error": "Twenty donors' levels were 0.15 eV from measured ones on average, but the seven deeper than 0.1 eV were 0.4 off and the worst 1.4; formation energies were 0.5 eV off for Schottky and Frenkel pairs, nearly all in halides, and a like calculation of neutral oxygen vacancies was 0.8 eV off."}, "notes": ["Charges from +1 to −1 were calculated, in a supercell of 48 atoms whose images lie 10.7 Å apart. There, at one mean-value k-point, away from Γ, VASP relaxed eleven defect structures with PBEsol, and then, with r²SCAN, the best at each charge that the defect held. A relaxation stops, often at its first step in the second functional, once it is predicted to gain under 4 meV more in the first or 8 meV in the second, and that gain is counted. One that runs out of steps may have up to 50 meV left. The size correction (after Kumagai and Oba) uses a static permittivity of 9.3 to 9.5 by axis.", "F₂ is taken as no richer than at 1000 K and 1 bar, and all else is at 0 K.", "Only the nearest neighbours are listed, so longer bonds may be left out.", "The remaining notes are on the crystal's structure and ground state.", "r²SCAN puts Cu's and Ag's filled d levels too high, so such a compound's gap is typically 0.6 to 1.1 eV too narrow, and can close."], "values": {"host_band_gap_eV": 1.83, "stable_charges": [1, -1], "transition_levels": [{"charges": "+1/-1", "above_valence_band_eV": 1.46, "below_conduction_band_eV": 0.37}], "formation_energy_with_fermi_level_at_valence_band_top_eV": {"+1": 0.04, "-1": 2.96}, "formation_energy_with_fermi_level_in_mid_gap_eV": 0.95, "growth_for_these_energies": {"favours_the_defect": "most", "chemical_potentials_from_elements_at_0_K_eV": {"F": -3.48, "S": -0.69}, "in_equilibrium_with": ["elemental Ag", "solid AgGaS₂ from the Materials Project", "solid AgInS₂ from the Materials Project", "solid GaF₃ from the Materials Project", "solid AgIn₅S₈ from the Materials Project"]}}, "structure": {"cell": {"a": 5.823, "c": 10.873}, "sites": [["Ag", "2a", 0, 0, 0], ["Ag", "2c", 0, 0.5, 0.25], ["In", "2b", 0, 0, 0.5], ["Ga", "2d", 0, 0.5, 0.75], ["S", "8g", 0.2244, 0.2653, 0.6316]], "relaxed_in": "r²SCAN", "starting_structure": "a calculated one from the Materials Project"}, "ground_state": {"method": "r²SCAN", "program": "our DFT code", "energy_above_hull_meV_per_atom": 0, "magnetic_order": "none"}, "notes_on_the_results": {"notes": ["Aligned by the mean electrostatic potential, HSE06's valence-band top lies 0.48 eV below r²SCAN's, and its conduction-band bottom 0.19 eV above r²SCAN's, whose gap is 1.15 eV with the supercell's settings. Unless it is said below, a deep level stays put while those edges move, so its depth changes by that edge's shift.", "The level (+1/−1) takes more than one electron at once (negative U), and there the charge 0 lies 0.11 eV higher with its electron self-trapped (and its self-interaction taken out).", "At a charge of +1, it has 1 Ga at 1.94 Å and 1 In at 2.21 Å, where S had 1 Ga at 2.29 Å, 1 In at 2.48 Å and 2 Ag at 2.55 to 2.57 Å (of which 2 Ag are now 3.66 to 3.86 Å away), and lies 0.8 Å off the site. At a charge of −1, it has 1 Ga at 1.84 Å, 1 Ag at 2.49 Å and 1 In at 2.62 Å, where S had 1 Ga at 2.29 Å, 1 In at 2.48 Å and 2 Ag at 2.55 to 2.57 Å (of which 1 Ag is now 2.96 Å away), and lies 1.0 Å off the site, and one In atom has moved 0.8 Å towards the defect's site.", "The following capture's numbers are only for information, and aren't settled, since one of its two states is never stable. At a charge of 0 the defect can capture a hole from the valence-band top, which frees 1.57 eV. The atoms then move, by 9.3 amu^½ Å in mass-weighted distance, and give 0.74 eV to phonons, so the emission peaks at 0.83 eV. Of that relaxation, 0.09 eV is the correction for the cell's size, mostly for the ions' polarisation beyond it. The motion and its forces are only those within the cell. By the forces that set off that motion, the phonons' mean energy is 23 meV, and so the Huang–Rhys factor is 33. That makes the band 0.31 eV wide at half its height in the cold, and 0.48 eV at 300 K. The two states' parabolas cross 0.23 eV up, which is the classical barrier to capture without light. Any error in HSE06's gap passes into these energies. This capture is at the level (+1/0), 1.57 eV above the valence-band top and 0.26 eV below the conduction-band bottom. That isn't among the levels above, since the state at a charge of 0 misses being stable by 0.11 eV where it comes nearest. In that state the electron traps itself. 37% of its orbital is on one In, with 29% in all on three S nearby. The In's bond to F, of 2.21 Å, lengthens by 0.27 Å, and its 3 bonds to S, of 2.45 Å, lengthen by between 0.11 and 0.15 Å. The In moves 0.30 Å relative to those neighbours.", "With the Fermi level at the valence-band top, the formation energy is 1.61 eV at a charge of 0. By these runs that charge is never stable."]}, "run_times": {"this_property": ["Our DFT code, r²SCAN single point (8 atoms, 4×4×4 k-mesh): 6 s on 4 vCPUs (AMD EPYC).", "Our DFT code, HSE06 single point (8 atoms, 75 k-points): 30 s on 16 vCPUs (AMD EPYC).", "Our DFT code, r²SCAN single point with band energies (8 atoms, 5×5×5 k-mesh, bands at 4 k-points): 7 s on 4 vCPUs (AMD EPYC).", "Our DFT code, r²SCAN DFPT Γ-point phonons, permittivity and Born charges with their ground state (8 atoms, 128 k-points, 9×9×9 k-mesh for the density and further k-points of its own for the field's response): 80 s on 16 vCPUs (AMD EPYC).", "pydefect, finite-size charge corrections, 13 runs: 2 to 5 s each on 4 vCPUs, summing to 34 s.", "Its runs, timed or not, include those on the perfect crystal, and any on an element, but not those behind its hull of competing phases."]}}